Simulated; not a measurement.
{"formula": "Zr3Au2Zn9", "space_group": "Immm", "property": "orbital make-up of the electronic states", "method": {"name": "r²SCAN, with Löwdin's projections of the states", "program": "our DFT code", "known_error": "In our tests on 61 crystals, our DFT code and VASP agreed within 0.05 eV on a centre and 1 point on a share nine times in ten, but another choice of orbitals often changes a share by 10 to 60% of itself, and typically moves a centre by 0.1 eV, or by 0.3 for an early metal's d and 0.7 for a metal's p."}, "notes": ["Our DFT code projects the states on free atoms' orbitals, made orthogonal by Löwdin's method, and our own script averages over energy, so counts and shares are approximate.", "A shell's centre is the mean energy of the middle 80% of its filled states, over all its element's atoms, and its marks are the means around their 10% and 90% points. Its count includes its share of the bonds, so a formally empty shell has one too.", "In our tests against measurement (in arXiv:1505.05245 and arXiv:2007.11150), r²SCAN put the d states of Zn and Cd 1.6 to 3.2 eV too high.", "Energies are from the Fermi level, and states are counted down to −12 eV, or −17 for Zr 4d and Zn 3d. A shell may have gaps between its marks, so its centre is a mean and needn't be a level. Weight in a distant band can pull a mark far out, and the centre too.", "Densities of states are of both spins, and are converged to about 5%, except beside narrow peaks and in dips. Those at the Fermi level are averaged over about 0.1 eV, so beside a steep edge they take in its tail.", "The rest of the states lies in shells that aren't named, such as most elements' outer s, or in no orbital, as between the atoms. Most metals' empty p shells aren't projected on, so their neighbours' counts and shares take in part of that weight.", "These states are calculated without spin–orbit coupling, which would split Au 5d."], "values": {"filled_shells": {"Zr 4d": {"electrons_per_atom": 3.6, "centre_eV": -1.85, "lower_mark_eV": -6.1, "upper_mark_eV": -0.3}, "Au 5d": {"electrons_per_atom": 9.7, "centre_eV": -5.3, "lower_mark_eV": -7.3, "upper_mark_eV": -3.8}, "Zn 3d": {"electrons_per_atom": 10.0, "centre_eV": -7.51, "lower_mark_eV": -8.1, "upper_mark_eV": -6.7}}, "states_at_the_fermi_level_per_eV_per_atom": 0.41, "mean_states_per_eV_per_atom_in_ranges_from_the_fermi_level": {"−1.5 to 0 eV": 0.53, "−0.3 to 0 eV": 0.46, "0 to 0.3 eV": 0.41, "0 to 1.5 eV": 0.41}, "shares_at_the_fermi_level_percent": {"Zr 4d": 58, "Au 5d": 3, "Zn 3d": 2, "the rest": 37}, "states_at_the_fermi_level_per_eV_per_atom_of_its_element": {"Zr 4d": 1.11, "Au 5d": 0.078, "Zn 3d": 0.012}}, "structure": {"cell": {"a": 4.195, "b": 8.882, "c": 12.256}, "sites": [["Zr", "2a", 0, 0, 0], ["Zr", "4i", 0, 0, 0.2901], ["Au", "4h", 0, 0.1751, 0.5], ["Zn", "2d", 0.5, 0, 0.5], ["Zn", "8l", 0, 0.2788, 0.143], ["Zn", "8l", 0, 0.3667, 0.3427]], "relaxed_in": "r²SCAN", "starting_structure": "a calculated one from the Alexandria database"}, "ground_state": {"method": "r²SCAN", "program": "our DFT code", "energy_above_hull_meV_per_atom": 25, "magnetic_order": "none"}, "notes_on_the_results": {"notes": ["Within 1.5 eV of the Fermi level the density of states, per eV and atom and averaged over about 0.1 eV, is highest (0.62) at −0.70 eV. Within 1.5 eV of the Fermi level it is lowest (0.34) at +0.95 eV."]}, "run_times": {"this_property": ["Our DFT code, r²SCAN single point with density of states (14 atoms, 9×9×9 k-mesh, 17×17×17 k-mesh for the density of states): 1.9 min on 16 vCPUs (AMD EPYC)."]}}